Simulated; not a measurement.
{"film": "amorphous In–Ga–Zn oxide (In:Ga:Zn = 5:1:6)", "defect": "two H in an oxygen vacancy", "method": "Plane-wave PAW DFT in VASP 6.6.1, with the potentials In_d, Ga_d_GW, Zn, O and H, at 450 eV, in a periodic amorphous cell of about 72 metal atoms, made self-consistent at the one k-point (¼, ¼, ¼). Each run begins with a rough one in PBEsol, which in a charged cell gives a BRMIX warning, as it starts from neutral atoms. Every run is a single point at a structure that r²SCAN relaxed in our DFT code, in a cell that a learned potential had quenched. A defect's structure is a minimum from a search about one site. It needn't be the lowest there, nor its charge the stable one. The cell has one defect for about 100 O, and a uniform background cancels any charge. Its O are matched to the perfect film's by the least movement, which also names any vacant site, and a distance from the defect is from the nearest of that site and its H. r²SCAN and LAK are meta-GGAs, and HSE06 is a screened hybrid. A shift is a core electron's binding energy, as XPS sees it, less its element's mean in the perfect cell. An initial-state shift has no hole, and is that of the depth of r²SCAN's 1s level, for the metals too. A shift with the hole comes from the cost in total energy of taking an electron from one atom's O 1s, In 3d, Ga 2p or Zn 2p shell and out of the cell, while the valence electrons relax, without spin, and the atoms and the other core electrons are held. That cost less the 1s level's depth is set against its mean over eight O, or two atoms of that metal, drawn at random from the perfect cell, and the difference is added to the initial-state shift. A defect's cell is aligned with the perfect one on the levels of the half of the atoms that lie furthest from the defect. The atoms described are any hydroxyl's O, the nearest metal to any H on metal and, where electrons are trapped, the nearby metal or pair of metals whose spheres gain most s electrons in r²SCAN. Beside an H, those must also match the metals that hold the electrons in our DFT code. If that leaves no O or no metal, the most changed one is added, which is that within 4 Å whose 1s level the defect moves most, up or down. In, Ga and Zn count as bonded to O within 2.65, 2.35 and 2.5 Å, and to H within 2.45, 2.2 and 2.25, and H to O within 1.3.", "film's_making": "The film is modelled by 7 cubic, periodic and stoichiometric cells of 162 atoms, with no surface and no hydrogen of their own. A learned potential cooled each from a melt, at 10 K/ps from 1,900 to 700 K, at no pressure. 1 more of this film's cells was dropped for beginning to crystallise. r²SCAN relaxed the cells to zero pressure, though a cube keeps a shear stress of about 1 GPa, and aged them: it put a vacancy (neutral, and +2) or a proton at each O, or a hydride beside each metal atom, relaxed, undid that and relaxed again, and kept any form that was over 0.04 eV lower with no O–O or metal–metal bond. A wider search can still find lower ones. A sputtered or ALD film isn't made so, and its structure may differ.", "known_errors": "An initial-state shift can have the wrong sign beside a defect: in our first 450 or so defects, r²SCAN's hole added 0.4 to 1.0 eV at a hydroxyl, and took 0.3 to 1.0 eV from a metal with trapped electrons, 0.2 ± 0.1 from a hydride's metal and 0.1 ± 0.2 from an O beside a vacancy. Beside a charged defect that was alone, with no free carriers, the shifts would be roughly 0.2 eV higher for each positive charge and lower for each negative one, which can be 100% of them, and that isn't added. The few drawn atoms leave the zero of the shifts with a hole unsure by about 0.04 eV, or 8% of a shift of 0.5 eV. In five defects' cells, a cutoff of 600 eV or four k-points moved r²SCAN's shifts by at most 0.01 eV, or 2% of their mean size. Between gases, such shifts were within about 5% of those of PySCF with all electrons, though each metal had only two or three gases. No larger cell was tried, and no second code has repeated a film.", "lab_check": "Against hydroxyls' measured O 1s shifts in eight crystalline hydroxides and oxyhydroxides, r²SCAN's were 14% (0.16 eV) off on average, mostly too small, which passes our bar of 25%. LAK's and HSE06's were 12% off. In amorphous InGaZnO₄, ZnGa₂O₄ and ZnAl₂O₄, seven separations of O 1s from a metal's line, less the same in that metal's own oxide, were 92% (0.23 eV) off in r²SCAN, which misses that bar, though the sources themselves scatter by 0.1 to 0.3 eV. The shifts of metal–metal bonds in GaSe and InSe had the right sign and were 33% too small, but are too few for a test. No shift at a vacancy or a hydride was checked.", "series": "XPS shifts: pairs of H in oxygen vacancies in amorphous In–Ga–Zn oxide (In:Ga:Zn = 5:1:6)", "cell": {"name": "cell 4, site 151", "atoms_with_no_defect": "In30 Ga6 Zn36 O90", "side_Å": 12.75, "film's_density_g/cm³": 6.14}, "charge": "+2", "hydrogen_is": "one H on metal and a hydroxyl", "metals_about_the_vacant_site_in_the_perfect_film": "In2Ga", "atoms_within_4_Å_of_the_defect_or_described_below,_by_their_numbers_in_this_cell,_xyz_in_Å": "the vacant site: -0.08 0.24 -0.13; H 161: 0.00 0.00 0.00; H 162: 1.76 -0.12 3.84; O 134: 2.17 0.51 4.51; O 122: 1.38 -1.31 2.82; Ga 30: 1.40 -0.14 -0.88; In 29: -0.22 -0.72 1.71; Zn 42: 4.02 0.69 3.55; Zn 47: 2.32 -0.65 6.19; Zn 59: 1.23 -2.57 4.27; In 11: 1.36 2.44 3.77; O 92: 1.90 1.63 -1.06; O 103: -0.21 1.16 2.69; O 84: 0.90 -1.13 -2.31; Zn 41: 2.93 -1.76 1.78; O 108: -1.61 2.71 0.10; O 127: 2.78 -0.89 0.03; O 131: -0.11 -2.93 0.48; O 102: 3.08 2.23 2.45; O 111: 2.74 -2.55 5.49; O 104: 4.53 -0.86 2.54; Zn 50: -0.63 2.76 1.69; O 83: -2.12 -1.41 1.94; Zn 57: -0.04 -2.82 -1.54; In 9: -1.00 2.89 -1.81; O 88: -2.46 1.09 -2.21; Zn 46: -1.38 1.14 4.38; O 159: 4.28 -0.30 6.22; Zn 48: -2.19 -2.73 0.41; Zn 63: -2.37 -0.90 -2.62; O 143: -1.98 -2.52 -1.57; O 76: 0.07 1.91 -3.30; O 152: -0.36 2.68 4.95; O 75: -0.70 -2.77 4.76; O 149: 0.99 -1.39 -5.34; Zn 54: 0.62 0.05 -3.96; O 105: -3.89 -0.63 -0.18; In 2: 3.26 2.25 0.39; O 130: -1.88 -0.49 5.37; Ga 31: -3.89 1.02 -1.00", "atoms": [{"line": "O 1s of atom 134", "is": "a hydroxyl's O", "neighbours_(and_how_many_O_each_metal_has)": "Zn at 2.04 Å (5 O), Zn at 2.09 Å (4 O), In at 2.22 Å (6 O); H at 1.011 Å", "from_the_defect_Å": 1.01, "in_the_perfect_film": "Zn at 1.98 Å (5 O), Zn at 2.08 Å (4 O), In at 2.13 Å (6 O), In at 2.27 Å (6 O)", "moved_from_there_Å": 0.79, "initial-state_shift_in_r²SCAN_eV": 0.86, "of_which_the_change_from_the_perfect_film_eV": 0.8, "shift_with_the_hole_eV": {"r²SCAN": 1.46, "LAK": 1.58, "HSE06": 1.48}}, {"line": "Ga 2p of atom 30", "is": "the nearest metal to an H on metal", "neighbours": "O at 1.81, 1.82 and 1.84 Å; H at 1.67 Å; nearest metal In at 3.12 Å", "from_the_defect_Å": 1.66, "in_the_perfect_film": "O at 1.80, 1.82, 1.84 and 1.92 Å; nearest metal In at 2.96 Å", "moved_from_there_Å": 0.15, "initial-state_shift_in_r²SCAN_eV": 0.54, "of_which_the_change_from_the_perfect_film_eV": 0.34, "shift_with_the_hole_eV": {"r²SCAN": 0.37, "LAK": 0.35, "HSE06": 0.43}}], "other_atoms_within_4_Å": {"columns": "the atom (and its neighbours), its distance from the defect in Å, its initial-state shift in r²SCAN, and the change in that from the perfect film, in eV", "rows": ["O 122 (InZn2) 1.61 0.19 0.33", "In 29 (4 O and 1 H, was 4 O) 1.87 0.56 0.58", "Zn 42 (4 O) 2.41 0.14 0.02", "Zn 47 (5 O) 2.47 0.12 0.01", "Zn 59 (4 O) 2.55 -0.08 0.04", "In 11 (6 O) 2.59 -0.02 0.20", "O 92 (InGaZn, was In2GaZn) 2.60 0.77 -0.24", "O 103 (In2Zn2) 2.62 0.20 0.01", "O 84 (GaZn3) 2.73 0.40 0.12", "Zn 41 (4 O) 2.88 -0.09 0.06", "O 108 (In2Zn, was In2Zn2) 2.92 -0.03 -0.38", "O 127 (InGaZn) 2.92 0.29 -0.14", "O 131 (In2Zn2, was InZn2) 2.97 0.48 0.20", "O 102 (In3Zn) 3.02 0.28 0.04", "O 111 (InZn3) 3.10 -0.20 -0.03", "O 104 (Zn4) 3.14 0.05 -0.04", "Zn 50 (4 O) 3.17 0.03 -0.20", "O 83 (InZn3) 3.20 0.22 0.06", "Zn 57 (4 O) 3.21 0.09 0.10", "In 9 (5 O, was 6 O) 3.27 0.41 -0.12", "O 88 (In2GaZn) 3.27 0.29 -0.25", "Zn 46 (4 O) 3.43 -0.28 -0.07", "O 159 (InZn3) 3.47 -0.23 0.08", "Zn 48 (4 O) 3.53 0.30 0.10", "Zn 63 (4 O) 3.57 0.27 0.00", "O 143 (InZn3) 3.57 0.18 0.12", "O 76 (In2Zn2) 3.58 0.03 0.01", "O 152 (In2Zn) 3.68 -0.56 0.13", "O 75 (In2Zn2) 3.74 0.01 0.00", "O 149 (InZn3) 3.87 0.06 0.02", "Zn 54 (5 O) 3.89 0.03 0.20", "O 105 (InGaZn) 3.91 -0.13 -0.05", "In 2 (4 O) 3.94 0.40 -0.17", "O 130 (InZn3) 3.97 -0.06 -0.05", "Ga 31 (4 O) 3.98 0.06 -0.14"]}, "initial-state_shifts_in_r²SCAN_of_the_cell's_88_O_other_than_a_hydroxyl's": {"mean_change_from_the_perfect_film_of_the_20_within_4_Å_eV": 0.0, "greatest_eV": {"here": 0.78, "at_the_same_sites_in_the_perfect_film": 1.01}, "number_over_+0.8_eV": {"here": 0, "at_the_same_sites_in_the_perfect_film": 1}}, "rough_addition_to_the_shifts_beside_the_defect_if_it_were_alone,_with_no_background_or_free_carriers,_as_a_point_charge_in_the_film's_calculated_static_permittivity_eV": 0.4, "mean_seconds_for_one_hole_on_16_vCPUs,_with_the_last_two_starting_from_r²SCAN's_orbitals": {"the start in PBEsol": 176, "r²SCAN": 335, "LAK": 410, "HSE06": 2098}, "run_times": ["r²SCAN ground state, with core levels and field gradients, in VASP, 2 runs (162 to 163 atoms): 524 to 558 s each on 16 vCPUs (AMD EPYC, Intel Xeon).", "single points with a core hole in r²SCAN, then LAK, then HSE06, in VASP, 2 runs (163 atoms): 2,736 to 3,306 s each on 16 vCPUs (AMD EPYC, Intel Xeon).", "LAK ground state, with core levels and field gradients, in VASP (163 atoms): 540 s on 16 vCPUs (AMD EPYC).", "HSE06 ground state, with core levels and field gradients, in VASP (163 atoms): 3,823 s on 16 vCPUs (Intel Xeon)."]}